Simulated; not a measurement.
{"what": "the O 1s and Si 2p XPS lines at a defect", "defect": "a dangling bond on Si, backed by two Si and one Ge (a model of the Pb1 centre)", "passivant": "OH", "place": "1.0 Å into the Si₀.₇₅Ge₀.₂₅ from interface 1, strained Si₀.₇₅Ge₀.₂₅(001) under SiO₂", "stack": "SiO₂ on strained Si₀.₇₅Ge₀.₂₅(001)", "model": "The clean cell has 208 atoms and is 10.9 × 10.9 Å in the plane. It repeats 18 Å of Si₀.₇₅Ge₀.₂₅ and 12 Å of amorphous SiO₂, with no vacuum. In the plane the Si₀.₇₅Ge₀.₂₅ has r²SCAN's lattice constant of Si (a = 5.444 Å). The alloy is ordered, but its atoms that bond to the film's anions are all Si, and so are those that bear H. Its band edges are those of a 16-atom cell of another order, which in r²SCAN lay within 0.06 eV (about 10% of the gap) of the mean of six random 64-atom ones. The film is one small, fully bonded network of about 2.2 g/cm³, which stands in for the glass. The channel's atoms with one, two and three bonds to O number 2, 5 and 2 at interface 1, and 2, 5 and 0 at interface 2. The cell has the bonds of a model of SiO₂ on Si(001). That is one of 48 networks that were annealed by switching bonds under a model of springs, with six H atoms on chosen sorts of site. The learned potential PET-MAD relaxed the lowest, and r²SCAN chose among eight for a low energy, a clean gap, a small field in the channel and a usual density. The cell was aged until 47 anneals and pushes with PET-MAD proposed nothing that r²SCAN put 0.01 eV lower. r²SCAN then relaxed its atoms and its period. A real interface has many local structures, and this is only one. The disorder of so small a cell leaves a built-in field of about 0.5 V/nm in the film, in HSE06, which shifts its levels with depth. The alloy's order has two planes of pure Si and two of half Ge in turn, which a trend with depth will follow. The three planes beside interface 2 have no Ge.", "method": "XPS binding energies by ΔSCF in VASP 6.6.1, with plane waves to 420 eV and PAW potentials, in the screened hybrid HSE06, the meta-GGA r²SCAN and the GGA PBEsol, each self-consistent. A binding energy is the total energy with one core electron taken from one atom, less the ground state's, with the atoms held. The valence electrons relax about the hole. The hole is spherical and has no spin, and the other core electrons are frozen, so there are no multiplets, spin–orbit splittings, satellites or widths. The structures were relaxed beforehand in our DFT code's HSE06. The runs have the one k-point (¼, ¼, ¼). The electron leaves the cell, and the hole's periodic images are removed by this study's own solution of Komsa and Pasquarello's model, with the layers' calculated optical permittivities. That leaves a lone hole at its nearest interface, with the thick layer on each side going on for ever, and with any layer of under 8.5 Å between them as it is. No layer has free carriers. The defect has the lowest form that a search found near its site, from starts that were built by rule or proposed by learned potentials. It's named as it was built, and its bonds show what it became. Only a few of the added and near atoms have a hole. Most near ones were picked for a bond to an added atom or for the largest change of their potential in our DFT code, so they aren't typical. Each charge has the spin that a search for lower electronic states found in our DFT code, and keeps it with the hole. Of the charges that stayed at the defect, those given are up to three that HSE06 has lowest as the Fermi level crosses the gap of Si₀.₇₅Ge₀.₂₅, with the one at its top, and the neutral one of a bare O vacancy. None under −4 was tried, and those over +4 only for some impurities and added protons. The defect's own images are removed by that model too, with static permittivities, and its cell is lined up with the clean stack at the far atoms. The PAW files are Ge_d_GW, H, O and Si_GW. VASP's warning from BRMIX comes once, as a charged cell's run starts from neutral atoms' densities, and is harmless there. Where mixing didn't settle, a run went on by direct minimisation, and any error from FEXCP is that first try's.", "known_errors": "Against measurements, this study's HSE06 values (r²SCAN's at metals) were off on average by 0.32 eV (28.4%) in 55 shifts of atoms at interfaces or defects (with the right sign in 50 of the 51 of 0.3 eV or more), 0.33 eV (12.1%) in 16 shifts between layers (with the right sign in 16 of the 16 of 0.3 eV or more) and 0.42 eV (42% of a typical shift of 1 eV) in 38 lines counted from another element's or from a metal's Fermi level. Our marks are 25% with nine right signs in ten for each of the first two groups, and 0.5 eV for the third. By those, the first misses. Without GeO₂'s values, whose miss led us to change Ge's PAW file, the first group was 0.29 eV (26.6%) off, and the first misses. 49 more measured values have no calculated one. A measured peak's assignment to a bonding is itself often inferred, and some were measured on another shell, as Ga's and Ge's 3d. Of the shifts in the first two groups, O's 12 were 0.50 eV (32.1%) off; Si's 36 were 0.20 eV (10.8%) off. As a test of the frozen core, HSE06's shifts between gas molecules were set against all-electron ΔSCF in PySCF: O 1s was, on average over 15 shifts, 0.02 eV (1%) off; Si 2p was, on average over 5 shifts, 0.26 eV (12%) too large. In r²SCAN, a cell of twice the area moved six shifts in three clean stacks by up to 0.04 eV (4% of a shift of 1 eV), and a 4 × 4 mesh of k-points by up to 0.01. A shift between two layers includes this model's interface dipole. Its error can only be judged from the band offsets, which have the functional's own error too. Over this study's defects the size checks average 0.02, 0.03 and 0.07 eV at charges 0, ±1 and ±2 (about 9, 3 and 6% of the initial-state changes), though far-reaching forms have none. At ±3 and ±4, where few have one, the correction for the defect's images averages 0.4 eV (25%). No higher charge has one, so those are the least sure. ", "conventions": "A shift is positive where the binding energy is higher, and counts from a layer's mean line in the clean stack: O 1s from that of the amorphous SiO₂ and Si 2p from that of the Si₀.₇₅Ge₀.₂₅. A mean line is that of the layer's regular inner atoms, with their mean initial state and the mean screening of up to three of them. A shift's initial-state part is that of the core's Kohn–Sham level in the ground state, and its final-state part is the rest, which comes from how the hole is screened. Each binding energy is calculated as a difference from the same line in a gas, and put on an absolute scale by the measured O 1s at 539.9 eV in H₂O (as given in Huang, J. Chem. Theory Comput., 20, 7990, 2024) and Si 2p at 107.3 eV in SiH₄ (as given in Ozaki, arXiv:1607.05544, 2016). A shift uses no measured value. The valence edge of Si₀.₇₅Ge₀.₂₅ is its bulk's, at the layer's middle in the clean stack, in each functional's own bands, and a crystal's includes spin–orbit coupling. Its distance from this cell's last filled level is our DFT code's, with r²SCAN's for PBEsol. A measurement from the Fermi level is higher by that level's height over the edge. An IAO charge is an atom's charge in our DFT code's intrinsic atomic orbitals, in HSE06, without the hole. Atoms keep their numbers in the clean stack. A depth counts from the plane that divides two layers, which an interface's own atoms can lie on either side of. Both interfaces are strained Si₀.₇₅Ge₀.₂₅(001) under SiO₂. Added atoms follow the last. A change is an atom's binding energy with the defect, less its own in the clean stack. Places in Å count from the defect's centre, with z across the layers.", "mean_lines_of_the_clean_stack": [{"line": "Si 2p", "layer": "Si₀.₇₅Ge₀.₂₅", "inner_atoms": 56, "of_which_a_hole_counts_in_the_mean": 1, "shift_eV": "the zero", "Si 2p binding energy from the valence edge of Si₀.₇₅Ge₀.₂₅, eV": {"HSE06": 99.41, "r²SCAN": 99.53, "PBEsol": 99.84}, "standard_deviation_of_their_initial_state_shifts_in_PBEsol_eV": 0.09, "slope_of_the_layer's_initial_state_shifts_along_z_in_PBEsol_eV_per_nm": -0.04, "part of the line that is screening by the other layers, in the continuum model, eV": 0.02}, {"line": "Si 2p", "layer": "amorphous SiO₂", "inner_atoms": 17, "of_which_a_hole_counts_in_the_mean": 3, "shift_eV": {"HSE06": 4.19, "r²SCAN": 4.3, "PBEsol": 3.9}, "Si 2p binding energy from the valence edge of Si₀.₇₅Ge₀.₂₅, eV": {"HSE06": 103.6, "r²SCAN": 103.83, "PBEsol": 103.75}, "standard_deviation_of_their_initial_state_shifts_in_PBEsol_eV": 0.22, "slope_of_the_layer's_initial_state_shifts_along_z_in_PBEsol_eV_per_nm": 0.67, "part of the line that is screening by the other layers, in the continuum model, eV": -0.24}, {"line": "O 1s", "layer": "amorphous SiO₂", "inner_atoms": 28, "of_which_a_hole_counts_in_the_mean": 3, "shift_eV": "the zero", "O 1s binding energy from the valence edge of Si₀.₇₅Ge₀.₂₅, eV": {"HSE06": 532.59, "r²SCAN": 532.88, "PBEsol": 533.03}, "standard_deviation_of_their_initial_state_shifts_in_PBEsol_eV": 0.15, "slope_of_the_layer's_initial_state_shifts_along_z_in_PBEsol_eV_per_nm": 0.67, "part of the line that is screening by the other layers, in the continuum model, eV": -0.24}], "the_same_atoms_in_the_clean_stack": [{"atom": "Si102", "place": "1.0 Å into the Si₀.₇₅Ge₀.₂₅ from interface 1", "bonds_angstrom": {"H109": 1.473, "Si97": 2.332, "Si94": 2.335, "Ge91": 2.365}, "iao_charge": 0.02, "Si 2p shift, eV": {"HSE06": -0.04, "r²SCAN": -0.01, "PBEsol": -0.06}, "parts_of_PBEsol's_shift_eV": {"initial_state": -0.4, "final_state": 0.34}}, {"atom": "O152", "place": "1.2 Å into the amorphous SiO₂ from interface 1", "bonds_angstrom": {"Si123": 1.627, "Si125": 1.635}, "bond_angles_degrees": [147], "iao_charge": -0.91, "O 1s shift, eV": {"HSE06": -0.64, "r²SCAN": -0.65, "PBEsol": -0.64}, "parts_of_PBEsol's_shift_eV": {"initial_state": 0.18, "final_state": -0.82}}], "with_the_defect": [{"charge": "0", "net_spin_moment_mu_B": 0, "Fermi levels at which our DFT code's HSE06 has it lowest of the charges that stayed at the defect, in eV over the valence edge of Si₀.₇₅Ge₀.₂₅ where that layer comes nearest, in a gap of 0.91 eV": [0.0, 0.91], "place": "0.2 Å into the amorphous SiO₂ from interface 1", "new_bonds_angstrom": {"Si102–O209": 1.64, "O209–H210": 0.96}, "atoms_with_a_hole": [{"atom": "O209", "which": "added", "place": "0.6 Å into the amorphous SiO₂ from interface 1", "bonds_angstrom": {"H210": 0.965, "Si102": 1.638}, "bond_angles_degrees": [119], "iao_charge": -0.83, "O 1s shift, eV": {"HSE06": -1.52, "r²SCAN": -1.5, "PBEsol": -1.52}, "parts_of_PBEsol's_shift_eV": {"initial_state": -0.54, "final_state": -0.98}}, {"atom": "Si102", "which": "bonded to the added O", "place": "1.0 Å into the Si₀.₇₅Ge₀.₂₅ from interface 1", "bonds_angstrom": {"O209": 1.638, "Si97": 2.334, "Si94": 2.35, "Ge91": 2.387}, "iao_charge": 0.5, "Si 2p shift, eV": {"HSE06": 0.65, "r²SCAN": 0.66, "PBEsol": 0.57}, "parts_of_PBEsol's_shift_eV": {"initial_state": 0.15, "final_state": 0.42}, "change_eV": {"HSE06": 0.69, "r²SCAN": 0.68, "PBEsol": 0.63}, "parts_of_PBEsol's_change_eV": {"initial_state": 0.54, "final_state": 0.09}}, {"atom": "O152", "which": "2.5 Å from the defect's centre", "place": "1.2 Å into the amorphous SiO₂ from interface 1", "bonds_angstrom": {"Si123": 1.645, "Si125": 1.661}, "bond_angles_degrees": [147], "iao_charge": -0.91, "O 1s shift, eV": {"HSE06": -0.26, "r²SCAN": -0.26, "PBEsol": -0.25}, "parts_of_PBEsol's_shift_eV": {"initial_state": 0.6, "final_state": -0.85}, "change_eV": {"HSE06": 0.38, "r²SCAN": 0.39, "PBEsol": 0.38}, "parts_of_PBEsol's_change_eV": {"initial_state": 0.42, "final_state": -0.04}}], "near_atoms_angstrom": {"O209": [0.21, -0.02, 0.43], "H210": [-0.68, 0.19, 0.75], "Si102": [0.47, -0.17, -1.18], "O152": [-2.17, 0.87, 0.95], "Si97": [2.12, -1.76, -0.78], "Si94": [-1.3, -1.0, -2.5], "O191": [-0.14, 2.83, 0.99], "O197": [1.64, -2.51, 0.58], "Ge91": [1.37, 1.71, -2.34], "Si125": [-1.72, 2.45, 1.19], "O171": [-2.87, -1.59, 0.23], "Si138": [1.28, -2.41, 2.14], "O177": [1.91, -1.06, 2.72], "Si123": [-3.4, -0.22, 0.9], "O173": [-0.32, -2.48, 2.5], "O108": [3.61, -1.11, -0.78], "O107": [2.38, -2.9, -1.89], "O201": [-1.96, 2.7, 2.79], "O188": [-3.84, -0.52, 2.4], "Si86": [-0.05, -2.36, -3.93], "Si81": [2.75, 0.39, -3.77]}, "PBEsol's initial-state changes of the near atoms' lines, with no hole, eV": {"Si102 2p": 0.54, "O152 1s": 0.42, "Si97 2p": -0.11, "Si94 2p": -0.06, "O191 1s": 0.0, "O197 1s": -0.1, "Ge91 2p": -0.05, "Si125 2p": 0.13, "O171 1s": 0.11, "Si138 2p": -0.05, "O177 1s": -0.14, "Si123 2p": 0.17, "O173 1s": -0.04, "O108 1s": -0.01, "O107 1s": -0.02, "O201 1s": 0.09, "O188 1s": 0.1, "Si86 2p": 0.03, "Si81 2p": 0.03}}], "agreement_of_the_functionals_on_the_changes": {"margin": 0.1, "all methods": {"on_each_atom's_sign": {"agree": 2, "disagree": 0}, "on_each_pair's_order": {"agree": 1, "disagree": 0}}, "r²SCAN against HSE06": {"on_each_atom's_sign": {"agree": 2, "disagree": 0}, "on_each_pair's_order": {"agree": 1, "disagree": 0}, "mean_difference": 0.0, "mean_absolute_difference_as_percent_of_the_mean_size": 1.9, "mean_absolute_difference_in_changes_between_atoms_as_percent_of_their_mean_size": 6.5}, "PBEsol against HSE06": {"on_each_atom's_sign": {"agree": 2, "disagree": 0}, "on_each_pair's_order": {"agree": 1, "disagree": 0}, "mean_difference": -0.03, "mean_absolute_difference_as_percent_of_the_mean_size": 5.6, "mean_absolute_difference_in_changes_between_atoms_as_percent_of_their_mean_size": 19.4}}, "median minutes for one hole on 32 CPUs, with each functional starting from the last one's orbitals": {"PBEsol": 3.5, "r²SCAN": 4.3, "HSE06": 20.4}, "run_times": ["single points of the ground state in VASP, in PBEsol, then r²SCAN, then HSE06, 2 runs (208 to 209 atoms): 2,430 to 2,678 s each on 32 vCPUs (AMD EPYC).", "single points with a core hole in VASP, in PBEsol, then r²SCAN, then HSE06, 12 runs (208 to 209 atoms): 1,120 to 2,847 s each on 32 vCPUs (AMD EPYC, Intel Xeon)."]}